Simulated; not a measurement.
{"formula": "AgCuIn2S4", "space_group": "I-42m", "property": "spin–orbit splittings at the band edges", "method": {"name": "r²SCAN with spin–orbit coupling", "program": "dft", "known_error": "In our tests on 11 semiconductors with no atom heavier than tellurium, r²SCAN's split-off energies were typically 5% under the measured ones (in Carrier and Wei, arXiv:cond-mat/0403409), while its gaps are usually too narrow, and its spin splittings have had only one test against measurement (Sakano et al., arXiv:1205.3005)."}, "notes": ["The bands, and so the gap, were made self-consistent with spin–orbit coupling, with no atom moved.", "The remaining notes are on the crystal's structure and ground state.", "r²SCAN puts Cu's and Ag's filled d levels too high, so such a compound's gap is typically 0.6 to 1.1 eV too narrow, and can close."], "caution": "Some of these results are doubtful; see the notes after them.", "values": {"r²SCAN_gap_without_the_coupling_eV": 0.31, "r²SCAN_gap_with_the_coupling_eV": 0.29, "valence_top_at": "Γ", "conduction_bottom_at": "Γ", "valence_spin_splitting_meV": 0, "valence_spin_splitting_coefficient_α_eV_Å": 0.1, "conduction_spin_splitting_meV": 2, "conduction_spin_splitting_coefficient_α_eV_Å": 0.29}, "structure": {"cell": {"a": 5.681, "c": 11.294}, "sites": [["Ag", "2a", 0, 0, 0], ["Cu", "2b", 0, 0, 0.5], ["In", "4d", 0, 0.5, 0.25], ["S", "8i", 0.2315, 0.2315, 0.3803]], "relaxed_in": "r²SCAN", "starting_structure": "a calculated one from the Alexandria database"}, "ground_state": {"method": "r²SCAN", "program": "dft", "energy_above_hull_meV_per_atom": 6, "magnetic_order": "none"}, "notes_on_the_results": {"notes": ["r²SCAN's gap with the coupling, 0.29 eV, is well under HSE06's with spin–orbit coupling, 1.07, which can make the spin splittings many times too large.", "Without the coupling, the valence edge at Γ has three levels within 206 meV. With it, the second pair of levels there lies 47 meV lower than the first, and the third 232 meV lower. The closest fit to one threefold level has a split-off energy of 64 meV. That doesn't count as a value, since unrelated levels can fit an energy so far under their spread by chance.", "Without the coupling, the conduction edge isn't a threefold level that lies clear of the other bands, so it gets no split-off energy.", "Spins at the valence edge: the band's two branches lie within 1 meV of each other. Near Γ they part by 2αk, with a linear coefficient α of 0.10 eV Å across [0 0 1] and next to nothing along it. The two branches carry next to no spin. What they have is about 1% of a full spin, and its share on one axis, 50%, doesn't count.", "Spins at the conduction edge: the band's two branches lie 1.7 meV apart. Near Γ they part by 2αk, with a linear coefficient α of 0.29 eV Å across [0 0 1] and next to nothing along it. The spins turn the opposite way to k as k goes round the point, in Dresselhaus's pattern. Their component along any one axis makes up at most 50% of their squared length, with each direction of k weighted by its splitting squared. By the same measure, Rashba's pattern makes up 0%."]}, "run_times": {"this_property": ["r²SCAN+SOC single point with band energies (8 atoms, 75 k-points, with a search for the band edges over many further k-points): 37 s on 16 vCPUs (AMD EPYC)."]}}